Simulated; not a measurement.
{"material": "A free film of polar orthorhombic (Pca2₁) HfO2 with (101) faces, 4 layers of cations thick, at its crystal's own lattice, with 1 × (F⁻ added on the polarisation's positive face and O replaced by F on its negative one) in the cell", "series": ["A free film of polar orthorhombic (Pca2₁) HfO2 with (101) faces, at its crystal's own lattice, with 1 × (F⁻ added on the polarisation's positive face and O replaced by F on its negative one) in the cell. What changes is the thickness.", "A free film of polar orthorhombic (Pca2₁) HfO2 with (101) faces, 4 layers of cations thick, at its crystal's own lattice. What changes is what cancels the polarisation's bound charge.", "A free film of a compound in the phase polar orthorhombic (Pca2₁) with (101) faces, 4 layers of cations thick, at its crystal's own lattice, with 1 × (F⁻ added on the polarisation's positive face and O replaced by F on its negative one) in the cell. What changes is the compound."], "method": "Plane-wave PAW DFT in VASP 6.6.1, with static nuclei and a 600 eV cutoff, on a neutral periodic film of Hf8O15F2 with 14 Å of vacuum and a dipole correction. It was cut from the crystal's r²SCAN+rVV10 structure (indexed on a cell of 5.225, 5.015 and 5.038 Å at 90.0°, 90.0° and 90.0°), with a face of 5.015 × 7.258 Å at 90.0°. Energies are on a 2×1 k-mesh that is shifted off Γ. Levels are on a 2×2 one with Γ, which can miss a band's edge, and so are HSE06's energies, as differences from r²SCAN+rVV10's. One-shot HSE06 is HSE06's energy and levels on r²SCAN+rVV10's orbitals, without self-consistency. There is no vibrational energy, substrate or electrode. The learned potential PET-MAD, with an electrostatic term of ours, relaxed 768 arrangements of a face on 1 cut of the crystal, with the inside held, and then 48 whole films. It also relaxed 1 start made from the forms that like films take at another thickness or strain, in a smaller cell or in a like compound. With steps from PET-MAD, r²SCAN+rVV10 relaxed 3 structures, and this is the lowest that keeps the phase. The others ended +0.02 and +0.15 eV from it. No larger cell was searched, and no other phase unless this film or a like one fell into it. Every atom was free, with no symmetry. The other functionals' values are single points on that structure and on its crystal's. By our own marks, a film keeps its phase if at most a twentieth of its middle layers' bonds break, as few are new, and as vectors they lie within 0.35 Å of the crystal's on average. A bond that moves by over 1.2 Å counts as broken.", "known_errors": ["We have no measured energy for this sort of ending.", "The crystals' ionisation energies in HSE06, one-shot or self-consistent, against 9 from photoemission on oxides and GaN: 7% off on average (our mark is 10%), and 3 are too large in size; the changes between them are 71% off (mark 50%), and 24 of 27 go the right way. This missed our marks.", "A search with twice the effort, from another seed, found a lower form, by over 0.02 J/m², in 3 of 34 films with an ending or moved ions that keep their phase. The largest gain was 0.09 J/m², or 8% of their mean surface energy.", "The records give the forms so found, but a film with no such start may have missed as much.", "In PBEsol, Quantum ESPRESSO's energies for each area differ from VASP's by 1.1% on average, in 82 of our bare films.", "On average over the 348 of our bare HfO2 films that had both, one-shot HSE06 differs from self-consistent HSE06 by 0.3% in the energy for each area, +0.05 eV (+0.6%) in the ionisation energy and +0.13 eV (+2.5%) in the gap.", "Another code, our DFT code, with its own PAW files, puts the polar, antipolar and tetragonal crystals' r²SCAN+rVV10 energies over the monoclinic's within 2.1 meV per cation of VASP's, and within 3.5%."], "doubts": ["Some of these results are doubtful; see the notes after them."], "thickness_at_the_crystal's_density_nm": 0.73, "r²SCAN+rVV10_phase": "Of the 31 bonds that its middle has as cut, it has broken 0, and it has made 0 new. As vectors they lie 0.19 Å from the crystal's. The coordination there is 6.7. So it keeps its phase.", "energies": {"about": "The film's energy over that of its crystal and the gases, for the area of its two faces, so it's their mean. The cell takes up 2 HF and gives off 1 H2O, as free molecules at 0 K.", "surface_energy_J_per_m2": {"r²SCAN+rVV10": 1.363, "r²SCAN": 1.12, "PBEsol": 1.048, "LDA": 1.247, "one-shot HSE06": 0.994, "HSE06": 0.988, "spread_as_percent_of_the_main_value": 28}, "the_compound's_usual_phase": "monoclinic (P2₁/c)", "the_film's_energy_over_that_phase's_crystal_and_the_gases_meV_per_cation": {"r²SCAN+rVV10": 819.1, "r²SCAN": 697.6, "PBEsol": 655.3, "LDA": 757.0, "one-shot HSE06": 636.3, "HSE06": 633.3}, "its_own_crystal's_part_of_that_meV_per_cation": {"r²SCAN+rVV10": 44.8, "r²SCAN": 61.7, "PBEsol": 60.0, "LDA": 48.6, "one-shot HSE06": 71.9, "HSE06": 72.4}, "energy_of_the_change_from_the_bare_film_eV": {"for": "each pair of charges", "r²SCAN+rVV10": -3.776, "r²SCAN": -3.755, "PBEsol": -3.451, "LDA": -3.506, "one-shot HSE06": -3.628, "HSE06": -3.624, "methods_agree_on_the_sign": "yes"}}, "r²SCAN+rVV10_stress": {"about": "The film's stress beyond its crystal's, as the mean of its two faces. It's positive where a face would shrink, and x is along the cell's first axis.", "surface_stress_N_per_m": {"xx": -0.79, "yy": 2.93, "xy": -0.11}}, "r²SCAN+rVV10_polarisation": {"the_crystal's_bound_charge_by_formal_charges": "0.91 e on each face of the cell (40 μC/cm²), positive on the bottom", "opposite_charge_of_the_moved_ions_e": 1, "cations'_mean_shift_against_the_anions_along_x_y_and_the_normal_A": {"in_the_crystal": [0.0, -0.199, -0.207], "in_the_film's_middle": [0.024, -0.164, -0.22]}, "about_that_shift": "The film's is only rough, and can be about 0.1 Å off. It's taken from the anions that are bonded to its middle cations, so it weighs them unevenly and takes in the next layers too."}, "levels_eV": {"the_top's_vacuum_over_the_bottom's": {"r²SCAN+rVV10": 0.69, "r²SCAN": 0.7, "PBEsol": 0.66, "LDA": 0.66, "HSE06": 0.7}, "about_the_edges": "Against the vacuum beside each face. The film's own edges are its last filled and first empty levels, wherever in the film they lie. The crystal's edges are those of the bulk, placed by the mean potential at the middle layers' cations, so they leave out surface states and confinement.", "the_film's_own_edges": {"r²SCAN+rVV10": {"top": {"ionisation_energy": 7.53, "electron_affinity": 3.22}, "bottom": {"ionisation_energy": 6.84, "electron_affinity": 2.53}, "gap": 4.31}, "one-shot HSE06": {"top": {"ionisation_energy": 8.29, "electron_affinity": 2.91}, "bottom": {"ionisation_energy": 7.6, "electron_affinity": 2.22}, "gap": 5.38}, "HSE06": {"top": {"ionisation_energy": 8.3, "electron_affinity": 3.03}, "bottom": {"ionisation_energy": 7.6, "electron_affinity": 2.32}, "gap": 5.28}}, "the_crystal's_edges": {"r²SCAN+rVV10": {"top": {"ionisation_energy": 7.99, "electron_affinity": 3.08}, "bottom": {"ionisation_energy": 7.3, "electron_affinity": 2.38}, "gap": 4.91}, "one-shot HSE06": {"top": {"ionisation_energy": 8.74, "electron_affinity": 2.59}, "bottom": {"ionisation_energy": 8.05, "electron_affinity": 1.89}, "gap": 6.15}, "HSE06": {"top": {"ionisation_energy": 8.75, "electron_affinity": 2.68}, "bottom": {"ionisation_energy": 8.04, "electron_affinity": 1.98}, "gap": 6.06}}, "change_in_the_crystal's_ionisation_energy_from_the_bare_film_as_the_faces'_mean": {"r²SCAN+rVV10": 1.14, "one-shot HSE06": 1.14, "HSE06": 1.19, "methods_agree_on_the_sign": "yes"}}, "r²SCAN+rVV10_structure": {"about": "Coordinations are Hoppe's effective ones, with their weighted bond lengths. An anion's charge is Bader's, with its hydrogens'. A face's anions are those down to 1.2 Å under its outer layer of cations.", "space_group_within_0.05_A": "P1", "its_cut_leaves_two_like_faces": false, "the_crystal": {"coordination": 6.8, "bond_A": 2.131, "bader_charge_e": 2.66, "anions": ["4 O on 3 cations at 2.10 Å, -1.32 e", "4 O on 4 cations at 2.17 Å, -1.34 e"]}, "layers_of_cations_from_the_top": {"coordination": [5.1, 6.8, 6.6, 5.1], "bond_A": [2.045, 2.133, 2.135, 2.048], "bader_charge_e": [2.62, 2.66, 2.65, 2.62]}, "spacings_between_them_A": [1.59, 1.987, 1.593], "their_changes_from_the_crystal's_percent": [-12.3, 9.6, -12.1], "each_face's_anions_and_any_foreign_ones_inside": {"top": ["1 F on 1 cation at 1.91 Å, -0.70 e", "4 O on 3 cations at 2.11 Å, -1.31 e"], "bottom": ["1 F on 1 cation at 1.93 Å, -0.73 e", "1 O on 2 cations at 2.00 Å, -1.26 e", "3 O on 3 cations at 2.11 Å, -1.31 e"]}, "cell_A": [[5.015, 0.0, 0.0], [0.0, 7.258, 0.0], [0.0, 0.0, 22.8]], "fractional_positions": {"F": "0.8075 0.2601 0.6926; 0.0925 0.0556 0.3074", "O": "0.4950 0.5417 0.6140; 0.9830 0.5774 0.6087; 0.5584 0.0403 0.6054; 0.0735 0.2482 0.5693; 0.9516 0.8766 0.5305; 0.4481 0.7732 0.5291; 0.5281 0.2982 0.5268; 0.9074 0.5298 0.4912; 0.5643 0.0284 0.4531; 0.4396 0.5417 0.4513; 0.0800 0.1527 0.4497; 0.0696 0.8027 0.4064; 0.9135 0.4669 0.3799; 0.4548 0.2909 0.3719; 0.5261 0.7898 0.3666", "Hf": "0.7396 0.3164 0.6122; 0.7120 0.7807 0.5949; 0.2421 0.5105 0.5418; 0.2888 0.0497 0.5259; 0.7363 0.7607 0.4505; 0.7353 0.3088 0.4428; 0.2905 0.0262 0.3794; 0.2791 0.5556 0.3742"}}, "notes_on_the_results": {"doubts": ["The bare film that its change counts from is only metastable, 0.19 J/m² over one that has left the phase, in r²SCAN+rVV10.", "Its polar shift is only rough, and can be off by up to 40% of the crystal's. It's taken from its middle cations' bonded anions alone, as the film is too thin or too rearranged for their whole cages."]}, "run_times": ["a crystal's r²SCAN+rVV10 relaxation in VASP, with steps from PET-MAD, 6 runs (12 atoms): 264 to 519 s each on 8 vCPUs (AMD EPYC).", "a search of the faces with the learned potential PET-MAD, 5 runs (24 to 25 atoms): 109 to 335 s each on 16 vCPUs (AMD EPYC, Intel Xeon).", "a film's r²SCAN+rVV10 relaxation in VASP, with steps from PET-MAD, 6 runs (24 to 25 atoms): 315 to 813 s each on 8 vCPUs (AMD EPYC, Intel Xeon).", "relaxations with the learned potential PET-MAD, 5 runs (24 to 25 atoms): 26 to 46 s each on 8 vCPUs (AMD EPYC).", "a film's single points in VASP, in r²SCAN+rVV10, r²SCAN, PBEsol and the LDA, with Bader's charges by critic2, 2 runs (24 to 25 atoms): 324 to 340 s each on 8 vCPUs (AMD EPYC, Intel Xeon).", "a film's one-shot HSE06 single point in VASP, after one in r²SCAN+rVV10, 2 runs (24 to 25 atoms): 180 to 285 s each on 16 vCPUs (AMD EPYC).", "a film's HSE06 single point in VASP, after one in r²SCAN+rVV10, 2 runs (24 to 25 atoms): 1,199 to 1,247 s each on 16 vCPUs (AMD EPYC).", "a crystal's single points in VASP, in r²SCAN+rVV10, r²SCAN, PBEsol and the LDA, with Bader's charges by critic2, 2 runs (12 atoms): 183 to 257 s each on 8 vCPUs (AMD EPYC).", "a crystal's one-shot HSE06 single point in VASP, after one in r²SCAN+rVV10, 3 runs (12 atoms): 124 to 227 s each on 8 vCPUs (AMD EPYC).", "a crystal's HSE06 single point in VASP, after one in r²SCAN+rVV10, 3 runs (12 atoms): 583 to 751 s each on 32 vCPUs (AMD EPYC).", "a crystal's r²SCAN+rVV10 relaxation in VASP, with steps from PET-MAD, 3 runs (12 to 24 atoms): 415 to 482 s each on 16 vCPUs (AMD EPYC).", "a crystal's single points in VASP, in r²SCAN+rVV10, r²SCAN, PBEsol and the LDA, with Bader's charges by critic2 (12 atoms): 176 s on 16 vCPUs (AMD EPYC).", "a molecule's r²SCAN+rVV10 relaxation in VASP, and its single points in the other functionals, 2 runs (2 to 3 atoms): 457 to 496 s each on 16 vCPUs (AMD EPYC)."]}